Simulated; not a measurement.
{"material": "PtZn on ZnSe(110)", "family": "metallic compounds on III–V and II–VI semiconductors", "design": {"semiconductor": "ZnSe", "face": "(110)", "contact": "PtZn"}, "name": "PtZn on ZnSe(110)", "semiconductor": "ZnSe", "semiconductor_face": "(110)", "contact": "PtZn", "contact_structure": "relaxed from COD 1522602", "contact_space_group": "P4/mmm", "spin": "none, so any magnetic order is left out", "terminating_element": null, "segregated_element": null, "method": "Periodic cells of alternating semiconductor and contact, each with two interfaces and its own orientation of the contact, which takes the strain. The learned potential PET-MAD chose each cell's endings and arrangement. Our DFT code then relaxed all but the semiconductor's middle in r²SCAN (PAW, 480 eV). A barrier joins r²SCAN's Fermi level to the bulk's HSE06 band edges through the electrostatic potential in that middle, with spin–orbit coupling in the valence edge. It and the interface energy are means of the cell's two interfaces. The interface energy is against the bulk semiconductor and the strained contact, whose strain energy is the learned potential's, at the chemical potentials given, which are in the middle of any range that is left free, and against the pure element for any added atoms. That with no reservoir has each cell at the potentials that favour it least, of those that the two crystals allow. A relaxation has settled once its forces are under 0.12 eV/Å and the next step promises under 0.03 eV, or once they are under 0.35 eV/Å and two steps have gained under 0.03 eV.", "check_against_measurements": {"summary": "This method failed its comparison with measurements on such contacts. Against 47 published barriers of cleanly laid contacts on III–V crystals, nearly all pure metals and two on an antimony-covered face, it was 0.30 eV off (root mean square), and 0.19 eV too low on average. The difference between two contacts on one crystal was 0.22 eV off, which is worse than the 0.17 eV of predicting none, though the difference between two semiconductors under one metal did beat that. These compounds, the ordered alloys and interface energies are unchecked. So these values are this method's, and aren't known to be a real contact's.", "properties": {}}, "notes": ["every interface is clean and at 0 K; the search lets the outer 3 to 4 Å of each crystal mix, which for a reactive metal can take up most or all of the contact, as that may be only 11 Å thick", "the search is short and can miss the lowest arrangement, and the barriers have no image lowering or band bending", "the k-mesh is shifted to leave out the zone's centre, so states at a band's very edge aren't sampled; a negative barrier means that the Fermi level lies in the band, and its size is rough", "VASP supplied the band edges' small steps from the k-mesh to the true extrema, and the spin–orbit shift", "the comparison with measurements above has no II–VI crystal; in a separate one, electron barriers on ZnS, ZnTe and CdTe were nearly 0.4 eV too low"], "electron_barrier_eV": 1.23, "hole_barrier_eV": 1.06, "hse06_band_gap_eV": 2.29, "interface_energy_J_per_m2": 1.38, "interface_energy_with_no_reservoir_J_per_m2": 1.53, "values_are": "means over the cells", "cells_without_a_result": 0, "barrier_standard_error_eV": 0.18, "barrier_standard_error_is": "from the difference between a cell's two interfaces", "chemical_potentials_against_the_elements_eV": {"Zn": -0.63, "Se": -1.07, "Pt": -0.63}, "cells": [{"contact_face": "(001)", "contact_strains_percent": [5.3, -0.7], "area_angstrom2": 68.1, "formula": "Pt32Se39Zn75", "electron_barrier_eV": 1.28, "hole_barrier_eV": 1.01, "interface_energy_J_per_m2": 1.25, "k_mesh": [6, 2, 1], "largest_force_eV_per_angstrom": 0.035, "relaxation_settled": true, "thickest_mixed_layer_angstrom": 0.0, "contact_atoms": 69, "contact_atoms_over_3.6_angstrom_from_the_semiconductors": 41, "structure_from_the_learned_potential": {"lattice_angstrom": [[0.0, 5.667, 0.0], [-12.022, 0.0, 0.0], [0.007, -2.85, 41.08]], "species": ["Pt", "Pt", "Pt", "Pt", "Pt", "Pt", "Pt", "Pt", "Zn", "Zn", "Zn", "Zn", "Zn", "Zn", "Zn", "Zn", "Se", "Se", "Se", "Zn", "Se", "Se", "Se", "Zn", "Zn", "Zn", "Zn", "Zn", "Zn", "Se", "Se", "Se", "Se", "Se", "Se", "Zn", "Zn", "Zn", "Se", "Se", "Se", "Zn", "Zn", "Zn", "Se", "Se", "Se", "Zn", "Zn", "Zn", "Se", "Se", "Se", "Zn", "Zn", "Zn", "Se", "Se", "Se", "Zn", "Zn", "Zn", "Se", "Se", "Se", "Zn", "Zn", "Zn", "Se", "Se", "Se", "Zn", "Zn", "Zn", "Se", "Se", "Se", "Zn", "Zn", "Zn", "Zn", "Zn", "Zn", "Se", "Se", "Se", "Zn", "Se", "Se", "Se", "Zn", "Zn", "Zn", "Zn", "Zn", "Zn", "Zn", "Zn", "Pt", "Pt", "Pt", "Pt", "Pt", "Pt", "Pt", "Pt", "Zn", "Zn", "Zn", "Zn", "Zn", "Zn", "Zn", "Zn", "Pt", "Pt", "Pt", "Pt", "Pt", "Pt", "Pt", "Pt", "Zn", "Zn", "Zn", "Zn", "Zn", "Zn", "Zn", "Zn", "Pt", "Pt", "Pt", "Pt", "Pt", "Pt", "Pt", "Pt", "Zn", "Zn", "Zn", "Zn", "Zn", "Zn", "Zn", "Zn"], "cartesian_positions_angstrom": [[-8.014, 4.371, -15.8], [-5.075, 4.371, -15.587], [-10.951, 4.372, -15.59], [-2.002, 4.368, -15.535], [-8.013, 1.543, -15.594], [-5.09, 1.523, -15.364], [-10.936, 1.524, -15.366], [-2.003, 1.523, -15.311], [-3.571, 2.973, -13.93], [-0.435, 2.974, -13.932], [-6.62, 5.744, -13.948], [-6.614, 3.012, -13.955], [-9.409, 5.745, -13.948], [-3.543, 5.756, -13.87], [-9.415, 3.014, -13.955], [-0.461, 5.758, -13.872], [-8.016, 4.474, -12.254], [-11.981, 4.356, -11.918], [-4.047, 4.354, -11.916], [-2.002, 3.312, -11.304], [-6.054, 1.549, -10.219], [-9.974, 1.545, -10.22], [-2.004, 1.393, -9.931], [-8.013, 5.805, -9.917], [-4.176, 5.834, -9.806], [-11.852, 5.831, -9.808], [-9.976, 2.764, -8.099], [-6.054, 2.766, -8.098], [-2.003, 2.878, -7.956], [-8.017, 4.251, -8.033], [-11.99, 4.231, -7.991], [-4.039, 4.231, -7.991], [-2.004, 1.417, -6.011], [-10.018, 1.417, -6.011], [-6.011, 1.417, -6.011], [0.0, 0.0, -6.011], [-8.014, 0.0, -6.011], [-4.007, 0.0, -6.011], [0.0, 4.25, -4.007], [-8.014, 4.25, -4.007], [-4.007, 4.25, -4.007], [-10.018, 2.834, -4.007], [-6.011, 2.834, -4.007], [-2.004, 2.834, -4.007], [-10.018, 1.417, -2.004], [-6.011, 1.417, -2.004], [-2.004, 1.417, -2.004], [-8.014, 0.0, -2.004], [-4.007, 0.0, -2.004], [0.0, 0.0, -2.004], [-8.014, 4.25, 0.0], [-4.007, 4.25, 0.0], [0.0, 4.25, 0.0], [-6.011, 2.834, 0.0], [-2.004, 2.834, 0.0], [-10.018, 2.834, 0.0], [-6.011, 1.417, 2.004], [-2.004, 1.417, 2.004], [-10.018, 1.417, 2.004], [-4.007, 0.0, 2.004], [0.0, 0.0, 2.004], [-8.014, 0.0, 2.004], [-4.007, 4.25, 4.007], [0.0, 4.25, 4.007], [-8.014, 4.25, 4.007], [-2.004, 2.834, 4.007], [-10.018, 2.834, 4.007], [-6.011, 2.834, 4.007], [-2.004, 1.417, 6.011], [-10.018, 1.417, 6.011], [-6.011, 1.417, 6.011], [0.0, 0.0, 6.011], [-8.014, 0.0, 6.011], [-4.007, 0.0, 6.011], [-11.989, 4.23, 7.99], [-4.039, 4.23, 7.991], [-8.017, 4.249, 8.032], [-2.003, 2.877, 7.957], [-6.054, 2.765, 8.097], [-9.976, 2.762, 8.098], [-4.177, 5.834, 9.805], [-11.855, 5.832, 9.806], [-8.014, 5.804, 9.914], [-2.005, 1.391, 9.932], [-6.056, 1.547, 10.217], [-9.974, 1.543, 10.218], [-2.002, 3.318, 11.294], [-4.049, 4.347, 11.909], [-11.979, 4.348, 11.911], [-8.016, 4.47, 12.252], [-3.543, 5.743, 13.869], [-0.462, 5.744, 13.871], [-9.414, 3.004, 13.954], [-9.41, 5.733, 13.949], [-6.614, 3.005, 13.957], [-6.62, 5.731, 13.952], [-3.571, 2.967, 13.929], [-0.432, 2.966, 13.93], [-10.937, 1.512, 15.364], [-2.002, 1.512, 15.308], [-5.086, 1.512, 15.363], [-8.012, 1.531, 15.593], [-10.95, 4.36, 15.588], [-5.072, 4.36, 15.588], [-2.001, 4.357, 15.532], [-8.012, 4.358, 15.8], [-3.513, 5.816, 17.137], [-0.487, 5.817, 17.137], [-9.548, 5.816, 17.309], [-6.475, 5.816, 17.307], [-3.515, 2.897, 17.137], [-0.486, 2.898, 17.137], [-9.556, 2.901, 17.308], [-6.468, 2.901, 17.307], [-1.999, 4.355, 18.774], [-11.085, 4.357, 18.878], [-8.01, 4.355, 18.94], [-4.935, 4.356, 18.876], [-1.998, 1.522, 18.798], [-11.086, 1.522, 18.91], [-8.009, 1.524, 18.946], [-4.934, 1.521, 18.907], [-3.416, 5.773, 20.54], [-0.582, 5.773, 20.542], [-9.569, 5.773, 20.54], [-6.449, 5.773, 20.539], [-3.416, 2.94, 20.54], [-0.581, 2.94, 20.541], [-9.569, 2.94, 20.541], [-6.449, 2.94, 20.54], [-1.998, 4.355, 22.28], [-11.082, 4.354, 22.17], [-8.007, 4.356, 22.132], [-4.933, 4.354, 22.17], [-1.998, 1.52, 22.304], [-11.081, 1.522, 22.201], [-8.008, 1.52, 22.136], [-4.935, 1.521, 22.2], [-3.514, 5.728, 23.945], [-0.481, 5.729, 23.944], [-9.551, 5.733, 23.775], [-6.464, 5.733, 23.776], [-3.511, 2.98, 23.944], [-0.483, 2.98, 23.943], [-9.543, 2.979, 23.774], [-6.471, 2.979, 23.774]]}, "structure_relaxed_in_r2scan": {"lattice_angstrom": [[0.0, 5.667, 0.0], [-12.022, 0.0, 0.0], [0.005, -2.838, 41.105]], "species": ["Pt", "Pt", "Pt", "Pt", "Pt", "Pt", "Pt", "Pt", "Zn", "Zn", "Zn", "Zn", "Zn", "Zn", "Zn", "Zn", "Se", "Se", "Se", "Zn", "Se", "Se", "Se", "Zn", "Zn", "Zn", "Zn", "Zn", "Zn", "Se", "Se", "Se", "Se", "Se", "Se", "Zn", "Zn", "Zn", "Se", "Se", "Se", "Zn", "Zn", "Zn", "Se", "Se", "Se", "Zn", "Zn", "Zn", "Se", "Se", "Se", "Zn", "Zn", "Zn", "Se", "Se", "Se", "Zn", "Zn", "Zn", "Se", "Se", "Se", "Zn", "Zn", "Zn", "Se", "Se", "Se", "Zn", "Zn", "Zn", "Se", "Se", "Se", "Zn", "Zn", "Zn", "Zn", "Zn", "Zn", "Se", "Se", "Se", "Zn", "Se", "Se", "Se", "Zn", "Zn", "Zn", "Zn", "Zn", "Zn", "Zn", "Zn", "Pt", "Pt", "Pt", "Pt", "Pt", "Pt", "Pt", "Pt", "Zn", "Zn", "Zn", "Zn", "Zn", "Zn", "Zn", "Zn", "Pt", "Pt", "Pt", "Pt", "Pt", "Pt", "Pt", "Pt", "Zn", "Zn", "Zn", "Zn", "Zn", "Zn", "Zn", "Zn", "Pt", "Pt", "Pt", "Pt", "Pt", "Pt", "Pt", "Pt", "Zn", "Zn", "Zn", "Zn", "Zn", "Zn", "Zn", "Zn"], "cartesian_positions_angstrom": [[-8.014, 4.36, -15.802], [-5.078, 4.36, -15.595], [-10.949, 4.36, -15.596], [-2.003, 4.356, -15.564], [-8.014, 1.534, -15.602], [-5.072, 1.509, -15.381], [-10.956, 1.509, -15.381], [-2.003, 1.513, -15.337], [-3.566, 2.976, -13.958], [-0.44, 2.977, -13.959], [-6.617, 5.732, -13.96], [-6.606, 3.0, -13.973], [-9.41, 5.732, -13.959], [-3.532, 5.728, -13.887], [-9.421, 3.0, -13.973], [-0.474, 5.729, -13.887], [-8.014, 4.479, -12.232], [-11.973, 4.354, -11.902], [-4.056, 4.354, -11.902], [-2.004, 3.339, -11.29], [-6.058, 1.548, -10.198], [-9.974, 1.549, -10.199], [-2.004, 1.402, -9.925], [-8.016, 5.813, -9.91], [-4.169, 5.838, -9.809], [-11.86, 5.838, -9.81], [-9.977, 2.768, -8.097], [-6.053, 2.768, -8.096], [-2.004, 2.883, -7.953], [-8.015, 4.255, -8.028], [-11.992, 4.238, -7.988], [-4.038, 4.238, -7.988], [-2.004, 1.417, -6.011], [-10.018, 1.417, -6.011], [-6.011, 1.417, -6.011], [0.0, 0.0, -6.011], [-8.014, 0.0, -6.011], [-4.007, 0.0, -6.011], [0.0, 4.25, -4.007], [-8.014, 4.25, -4.007], [-4.007, 4.25, -4.007], [-10.018, 2.834, -4.007], [-6.011, 2.834, -4.007], [-2.004, 2.834, -4.007], [-10.018, 1.417, -2.004], [-6.011, 1.417, -2.004], [-2.004, 1.417, -2.004], [-8.014, 0.0, -2.004], [-4.007, 0.0, -2.004], [0.0, 0.0, -2.004], [-8.014, 4.25, 0.0], [-4.007, 4.25, 0.0], [0.0, 4.25, 0.0], [-6.011, 2.834, 0.0], [-2.004, 2.834, 0.0], [-10.018, 2.834, 0.0], [-6.011, 1.417, 2.004], [-2.004, 1.417, 2.004], [-10.018, 1.417, 2.004], [-4.007, 0.0, 2.004], [0.0, 0.0, 2.004], [-8.014, 0.0, 2.004], [-4.007, 4.25, 4.007], [0.0, 4.25, 4.007], [-8.014, 4.25, 4.007], [-2.004, 2.834, 4.007], [-10.018, 2.834, 4.007], [-6.011, 2.834, 4.007], [-2.004, 1.417, 6.011], [-10.018, 1.417, 6.011], [-6.011, 1.417, 6.011], [0.0, 0.0, 6.011], [-8.014, 0.0, 6.011], [-4.007, 0.0, 6.011], [-11.992, 4.236, 7.987], [-4.038, 4.237, 7.987], [-8.015, 4.253, 8.026], [-2.004, 2.882, 7.953], [-6.053, 2.768, 8.096], [-9.977, 2.767, 8.096], [-4.17, 5.836, 9.807], [-11.859, 5.836, 9.807], [-8.015, 5.811, 9.907], [-2.004, 1.398, 9.923], [-6.058, 1.546, 10.197], [-9.973, 1.547, 10.198], [-2.003, 3.337, 11.284], [-4.056, 4.348, 11.896], [-11.97, 4.347, 11.895], [-8.013, 4.471, 12.224], [-3.529, 5.721, 13.88], [-0.472, 5.721, 13.879], [-9.419, 2.992, 13.964], [-9.409, 5.725, 13.95], [-6.604, 2.992, 13.964], [-6.616, 5.724, 13.951], [-3.564, 2.97, 13.95], [-0.437, 2.97, 13.95], [-10.953, 1.502, 15.371], [-2.0, 1.506, 15.326], [-5.07, 1.502, 15.371], [-8.012, 1.526, 15.593], [-10.946, 4.353, 15.586], [-5.076, 4.353, 15.586], [-2.0, 4.349, 15.554], [-8.011, 4.353, 15.792], [-3.509, 5.802, 17.145], [-0.491, 5.802, 17.146], [-9.549, 5.809, 17.29], [-6.473, 5.809, 17.29], [-3.513, 2.9, 17.142], [-0.487, 2.9, 17.143], [-9.556, 2.898, 17.289], [-6.466, 2.898, 17.29], [-2.0, 4.352, 18.793], [-11.073, 4.354, 18.869], [-8.011, 4.353, 18.923], [-4.948, 4.353, 18.868], [-2.0, 1.52, 18.794], [-11.078, 1.52, 18.878], [-8.011, 1.522, 18.918], [-4.943, 1.52, 18.878], [-3.428, 5.77, 20.546], [-0.57, 5.77, 20.546], [-9.566, 5.771, 20.544], [-6.454, 5.771, 20.544], [-3.428, 2.937, 20.546], [-0.57, 2.937, 20.546], [-9.566, 2.938, 20.548], [-6.454, 2.938, 20.547], [-1.998, 4.354, 22.298], [-11.077, 4.354, 22.214], [-8.009, 4.356, 22.173], [-4.942, 4.354, 22.213], [-1.999, 1.519, 22.298], [-11.072, 1.52, 22.223], [-8.009, 1.52, 22.169], [-4.947, 1.52, 22.222], [-3.512, 5.735, 23.95], [-0.486, 5.735, 23.95], [-9.554, 5.734, 23.804], [-6.465, 5.734, 23.804], [-3.508, 2.969, 23.947], [-0.489, 2.969, 23.947], [-9.547, 2.977, 23.803], [-6.471, 2.977, 23.803]]}}, {"contact_face": "(100)", "contact_strains_percent": [4.1, -2.2], "area_angstrom2": 90.8, "formula": "Pt45Se52Zn97", "electron_barrier_eV": 1.17, "hole_barrier_eV": 1.12, "interface_energy_J_per_m2": 1.52, "rough_electron_barriers_at_the_semiconductors_upper_and_lower_faces_from_the_field_in_its_middle_eV": [1.54, 0.81], "k_mesh": [4, 2, 1], "largest_force_eV_per_angstrom": 0.038, "relaxation_settled": true, "thickest_mixed_layer_angstrom": 0.0, "contact_atoms": 89, "contact_atoms_over_3.6_angstrom_from_the_semiconductors": 59, "structure_from_the_learned_potential": {"lattice_angstrom": [[4.007, 5.667, 0.0], [-12.022, 5.667, 0.0], [-1.394, -0.983, 40.809]], "species": ["Pt", "Pt", "Pt", "Pt", "Pt", "Pt", "Pt", "Pt", "Pt", "Zn", "Zn", "Zn", "Zn", "Zn", "Zn", "Zn", "Zn", "Zn", "Pt", "Pt", "Pt", "Pt", "Pt", "Pt", "Pt", "Pt", "Pt", "Zn", "Zn", "Zn", "Zn", "Zn", "Se", "Zn", "Se", "Se", "Se", "Se", "Se", "Se", "Zn", "Se", "Zn", "Zn", "Zn", "Zn", "Zn", "Zn", "Zn", "Se", "Se", "Se", "Se", "Se", "Se", "Se", "Se", "Zn", "Zn", "Zn", "Zn", "Se", "Se", "Se", "Se", "Zn", "Zn", "Zn", "Zn", "Se", "Se", "Se", "Se", "Zn", "Zn", "Zn", "Zn", "Se", "Se", "Se", "Se", "Zn", "Zn", "Zn", "Zn", "Se", "Se", "Se", "Se", "Zn", "Zn", "Zn", "Zn", "Se", "Se", "Se", "Se", "Zn", "Zn", "Zn", "Zn", "Se", "Se", "Se", "Se", "Zn", "Zn", "Zn", "Zn", "Se", "Se", "Se", "Se", "Zn", "Zn", "Zn", "Zn", "Zn", "Zn", "Zn", "Zn", "Se", "Se", "Se", "Se", "Zn", "Se", "Se", "Se", "Se", "Zn", "Zn", "Zn", "Zn", "Zn", "Zn", "Zn", "Zn", "Zn", "Zn", "Pt", "Pt", "Pt", "Pt", "Pt", "Pt", "Pt", "Pt", "Pt", "Zn", "Zn", "Zn", "Zn", "Zn", "Zn", "Zn", "Zn", "Zn", "Pt", "Pt", "Pt", "Pt", "Pt", "Pt", "Pt", "Pt", "Pt", "Zn", "Zn", "Zn", "Zn", "Zn", "Zn", "Zn", "Zn", "Zn", "Pt", "Pt", "Pt", "Pt", "Pt", "Pt", "Pt", "Pt", "Pt", "Zn", "Zn", "Zn", "Zn", "Zn", "Zn", "Zn", "Zn", "Zn"], "cartesian_positions_angstrom": [[1.312, 6.917, -17.025], [-5.35, 7.547, -17.004], [-2.737, 8.838, -16.985], [-1.3, 5.638, -16.97], [-0.02, 2.5, -16.958], [-4.016, 4.389, -16.966], [-9.345, 9.436, -16.939], [-6.729, 10.754, -16.93], [-8.041, 6.323, -16.924], [-3.277, 6.585, -15.602], [-6.046, 5.312, -15.577], [-0.757, 7.875, -15.58], [-1.995, 3.479, -15.551], [-4.827, 9.695, -15.526], [0.76, 4.78, -15.52], [-10.046, 7.259, -15.482], [-7.355, 8.412, -15.424], [3.292, 6.092, -15.415], [-5.313, 7.395, -14.205], [1.265, 7.099, -14.198], [-3.994, 4.405, -14.199], [-9.301, 9.445, -14.143], [-2.798, 8.816, -14.14], [-6.807, 10.752, -14.118], [0.024, 2.692, -14.102], [-1.226, 5.649, -14.112], [-8.147, 6.064, -14.095], [-3.259, 6.609, -12.834], [-0.791, 7.811, -12.787], [-10.038, 7.312, -12.738], [-5.925, 5.487, -12.719], [-1.887, 2.566, -12.128], [-0.242, 4.382, -12.161], [-6.043, 8.396, -12.066], [-7.962, 9.899, -12.051], [-8.04, 4.479, -12.049], [-3.993, 4.22, -11.632], [-10.031, 7.117, -10.196], [-1.986, 7.166, -10.164], [-2.015, 1.335, -10.019], [-7.986, 11.337, -10.025], [-5.991, 7.16, -9.915], [-0.063, 5.647, -9.97], [-8.018, 5.766, -9.916], [-3.946, 5.843, -9.705], [-10.018, 8.468, -8.079], [-2.008, 8.474, -8.061], [-1.987, 2.786, -8.038], [-6.022, 8.577, -7.935], [-8.038, 9.925, -8.026], [-0.006, 4.213, -8.022], [-7.998, 4.262, -8.011], [-3.993, 4.201, -7.955], [-6.011, 7.084, -6.011], [-2.004, 7.084, -6.011], [-10.018, 7.084, -6.011], [-2.004, 1.417, -6.011], [-8.014, 5.667, -6.011], [-4.007, 5.667, -6.011], [-8.014, 11.334, -6.011], [0.0, 5.667, -6.011], [-8.014, 4.25, -4.007], [-4.007, 4.25, -4.007], [-8.014, 9.918, -4.007], [0.0, 4.25, -4.007], [-6.011, 8.501, -4.007], [-2.004, 8.501, -4.007], [-10.018, 8.501, -4.007], [-2.004, 2.834, -4.007], [-6.011, 7.084, -2.004], [-2.004, 7.084, -2.004], [-10.018, 7.084, -2.004], [-2.004, 1.417, -2.004], [-8.014, 5.667, -2.004], [-4.007, 5.667, -2.004], [0.0, 0.0, -2.004], [0.0, 5.667, -2.004], [-8.014, 4.25, 0.0], [-4.007, 4.25, 0.0], [-8.014, 9.918, 0.0], [0.0, 4.25, 0.0], [-6.011, 8.501, 0.0], [-2.004, 8.501, 0.0], [-10.018, 8.501, 0.0], [-2.004, 2.834, 0.0], [-6.011, 7.084, 2.004], [-2.004, 7.084, 2.004], [-10.018, 7.084, 2.004], [-2.004, 1.417, 2.004], [-8.014, 5.667, 2.004], [-4.007, 5.667, 2.004], [-8.014, 11.334, 2.004], [0.0, 5.667, 2.004], [-8.014, 4.25, 4.007], [-4.007, 4.25, 4.007], [-8.014, 9.918, 4.007], [0.0, 4.25, 4.007], [-6.011, 8.501, 4.007], [-2.004, 8.501, 4.007], [2.004, 2.834, 4.007], [-2.004, 2.834, 4.007], [-6.011, 7.084, 6.011], [-2.004, 7.084, 6.011], [-10.018, 7.084, 6.011], [-2.004, 1.417, 6.011], [-8.014, 5.667, 6.011], [-4.007, 5.667, 6.011], [-8.014, 11.334, 6.011], [0.0, 5.667, 6.011], [-3.997, 4.206, 7.964], [0.015, 4.252, 7.984], [-8.056, 4.231, 7.991], [-7.989, 9.929, 8.04], [-2.031, 8.522, 7.98], [-9.993, 8.528, 8.037], [-1.969, 2.78, 8.078], [-6.032, 8.41, 8.111], [0.19, 5.846, 9.812], [-4.132, 5.722, 9.856], [-7.997, 5.734, 9.94], [3.944, 5.77, 9.978], [-1.999, 6.993, 9.944], [-10.018, 7.139, 10.107], [-1.943, 1.603, 10.18], [-6.055, 7.121, 10.17], [-6.128, 3.205, 11.38], [-4.273, 9.744, 11.778], [0.216, 4.534, 11.937], [-4.084, 4.282, 11.936], [-7.982, 10.071, 12.141], [-10.178, 8.45, 12.189], [-6.052, 8.803, 13.678], [1.894, 5.159, 13.719], [-3.432, 2.611, 13.842], [-11.476, 6.177, 13.847], [-4.732, 5.665, 13.864], [-0.875, 3.725, 13.889], [-8.702, 7.256, 13.925], [-7.36, 4.519, 13.936], [-2.131, 6.912, 14.049], [1.307, 2.699, 14.997], [-1.466, 1.558, 15.159], [-4.123, 7.894, 15.231], [-6.672, 6.667, 15.203], [-0.072, 6.084, 15.24], [-5.439, 3.43, 15.292], [-8.085, 9.599, 15.26], [-9.479, 5.208, 15.31], [-2.712, 4.737, 15.332], [1.907, 4.95, 16.578], [-0.689, 3.719, 16.635], [-11.468, 6.254, 16.64], [-4.741, 5.646, 16.721], [-7.41, 4.415, 16.72], [-8.771, 7.457, 16.683], [-3.408, 2.516, 16.731], [-6.094, 8.779, 16.75], [-2.097, 6.921, 16.769], [-5.418, 3.452, 18.182], [-6.742, 6.582, 18.132], [-1.411, 1.498, 18.093], [-2.737, 4.671, 18.179], [-4.087, 7.874, 18.163], [-9.44, 5.333, 18.178], [1.264, 2.774, 18.056], [-0.068, 5.889, 18.112], [-8.122, 9.736, 18.121], [-2.08, 6.888, 19.569], [-7.428, 4.397, 19.586], [1.915, 4.979, 19.534], [-3.413, 2.448, 19.553], [-4.734, 5.644, 19.58], [-6.109, 8.809, 19.576], [-11.439, 6.264, 19.549], [-0.732, 3.688, 19.536], [-8.754, 7.536, 19.55], [-5.417, 3.42, 21.012], [-6.754, 6.596, 20.978], [-1.41, 1.508, 20.984], [-2.726, 4.654, 21.004], [-4.101, 7.855, 21.003], [-9.434, 5.349, 21.027], [1.272, 2.776, 20.981], [-0.079, 5.917, 20.954], [-8.112, 9.744, 20.995], [-2.096, 6.883, 22.401], [-7.428, 4.384, 22.416], [1.913, 4.985, 22.424], [-3.41, 2.459, 22.401], [-4.732, 5.616, 22.404], [-6.125, 8.818, 22.426], [-11.432, 6.268, 22.438], [-0.716, 3.7, 22.407], [-8.745, 7.545, 22.443]]}, "structure_relaxed_in_r2scan": {"lattice_angstrom": [[4.007, 5.667, 0.0], [-12.022, 5.667, 0.0], [-1.394, -0.985, 40.809]], "species": ["Pt", "Pt", "Pt", "Pt", "Pt", "Pt", "Pt", "Pt", "Pt", "Zn", "Zn", "Zn", "Zn", "Zn", "Zn", "Zn", "Zn", "Zn", "Pt", "Pt", "Pt", "Pt", "Pt", "Pt", "Pt", "Pt", "Pt", "Zn", "Zn", "Zn", "Zn", "Zn", "Se", "Zn", "Se", "Se", "Se", "Se", "Se", "Se", "Zn", "Se", "Zn", "Zn", "Zn", "Zn", "Zn", "Zn", "Zn", "Se", "Se", "Se", "Se", "Se", "Se", "Se", "Se", "Zn", "Zn", "Zn", "Zn", "Se", "Se", "Se", "Se", "Zn", "Zn", "Zn", "Zn", "Se", "Se", "Se", "Se", "Zn", "Zn", "Zn", "Zn", "Se", "Se", "Se", "Se", "Zn", "Zn", "Zn", "Zn", "Se", "Se", "Se", "Se", "Zn", "Zn", "Zn", "Zn", "Se", "Se", "Se", "Se", "Zn", "Zn", "Zn", "Zn", "Se", "Se", "Se", "Se", "Zn", "Zn", "Zn", "Zn", "Se", "Se", "Se", "Se", "Zn", "Zn", "Zn", "Zn", "Zn", "Zn", "Zn", "Zn", "Se", "Se", "Se", "Se", "Zn", "Se", "Se", "Se", "Se", "Zn", "Zn", "Zn", "Zn", "Zn", "Zn", "Zn", "Zn", "Zn", "Zn", "Pt", "Pt", "Pt", "Pt", "Pt", "Pt", "Pt", "Pt", "Pt", "Zn", "Zn", "Zn", "Zn", "Zn", "Zn", "Zn", "Zn", "Zn", "Pt", "Pt", "Pt", "Pt", "Pt", "Pt", "Pt", "Pt", "Pt", "Zn", "Zn", "Zn", "Zn", "Zn", "Zn", "Zn", "Zn", "Zn", "Pt", "Pt", "Pt", "Pt", "Pt", "Pt", "Pt", "Pt", "Pt", "Zn", "Zn", "Zn", "Zn", "Zn", "Zn", "Zn", "Zn", "Zn"], "cartesian_positions_angstrom": [[1.306, 6.904, -17.024], [-5.345, 7.557, -17.001], [-2.749, 8.848, -17.0], [-1.301, 5.622, -16.982], [-0.021, 2.491, -16.966], [-4.019, 4.387, -16.975], [-9.348, 9.435, -16.96], [-6.726, 10.762, -16.959], [-8.038, 6.339, -16.937], [-3.274, 6.576, -15.612], [-6.062, 5.295, -15.58], [-0.762, 7.869, -15.598], [-1.977, 3.485, -15.542], [-4.831, 9.718, -15.512], [0.757, 4.762, -15.508], [-10.047, 7.259, -15.484], [-7.35, 8.433, -15.422], [3.288, 6.075, -15.419], [-5.314, 7.387, -14.218], [1.265, 7.11, -14.196], [-4.002, 4.369, -14.212], [-9.307, 9.419, -14.145], [-2.794, 8.796, -14.171], [-6.802, 10.776, -14.127], [0.026, 2.662, -14.095], [-1.239, 5.664, -14.144], [-8.126, 6.107, -14.096], [-3.269, 6.594, -12.857], [-0.806, 7.797, -12.792], [-10.046, 7.291, -12.729], [-5.929, 5.465, -12.76], [-1.875, 2.553, -12.141], [-0.245, 4.382, -12.188], [-6.046, 8.346, -12.068], [-7.954, 9.877, -12.067], [-8.06, 4.494, -12.076], [-4.018, 4.238, -11.62], [-10.043, 7.113, -10.177], [-1.987, 7.163, -10.13], [-2.027, 1.332, -10.015], [-7.999, 11.325, -10.042], [-6.002, 7.166, -9.884], [-0.078, 5.638, -9.989], [-8.021, 5.761, -9.932], [-3.964, 5.848, -9.71], [-10.026, 8.471, -8.074], [-2.002, 8.48, -8.048], [-1.988, 2.783, -8.04], [-6.026, 8.591, -7.922], [-8.045, 9.93, -8.024], [-0.01, 4.216, -8.023], [-7.996, 4.265, -8.009], [-3.99, 4.208, -7.949], [-6.011, 7.084, -6.011], [-2.004, 7.084, -6.011], [-10.018, 7.084, -6.011], [-2.004, 1.417, -6.011], [-8.014, 5.667, -6.011], [-4.007, 5.667, -6.011], [-8.014, 11.334, -6.011], [0.0, 5.667, -6.011], [-8.014, 4.25, -4.007], [-4.007, 4.25, -4.007], [-8.014, 9.918, -4.007], [0.0, 4.25, -4.007], [-6.011, 8.501, -4.007], [-2.004, 8.501, -4.007], [-10.018, 8.501, -4.007], [-2.004, 2.834, -4.007], [-6.011, 7.084, -2.004], [-2.004, 7.084, -2.004], [-10.018, 7.084, -2.004], [-2.004, 1.417, -2.004], [-8.014, 5.667, -2.004], [-4.007, 5.667, -2.004], [0.0, 0.0, -2.004], [0.0, 5.667, -2.004], [-8.014, 4.25, 0.0], [-4.007, 4.25, 0.0], [-8.014, 9.918, 0.0], [0.0, 4.25, 0.0], [-6.011, 8.501, 0.0], [-2.004, 8.501, 0.0], [-10.018, 8.501, 0.0], [-2.004, 2.834, 0.0], [-6.011, 7.084, 2.004], [-2.004, 7.084, 2.004], [-10.018, 7.084, 2.004], [-2.004, 1.417, 2.004], [-8.014, 5.667, 2.004], [-4.007, 5.667, 2.004], [-8.014, 11.334, 2.004], [0.0, 5.667, 2.004], [-8.014, 4.25, 4.007], [-4.007, 4.25, 4.007], [-8.014, 9.918, 4.007], [0.0, 4.25, 4.007], [-6.011, 8.501, 4.007], [-2.004, 8.501, 4.007], [2.004, 2.834, 4.007], [-2.004, 2.834, 4.007], [-6.011, 7.084, 6.011], [-2.004, 7.084, 6.011], [-10.018, 7.084, 6.011], [-2.004, 1.417, 6.011], [-8.014, 5.667, 6.011], [-4.007, 5.667, 6.011], [-8.014, 11.334, 6.011], [0.0, 5.667, 6.011], [-3.995, 4.205, 7.962], [0.02, 4.247, 7.979], [-8.06, 4.235, 7.987], [-7.981, 9.935, 8.041], [-2.034, 8.53, 7.973], [-9.986, 8.53, 8.042], [-1.968, 2.781, 8.075], [-6.03, 8.41, 8.108], [0.19, 5.837, 9.807], [-4.131, 5.723, 9.848], [-7.994, 5.72, 9.946], [3.957, 5.783, 9.976], [-2.0, 6.987, 9.915], [-9.999, 7.147, 10.109], [-1.945, 1.594, 10.161], [-6.055, 7.109, 10.148], [-6.112, 3.169, 11.402], [-4.269, 9.706, 11.769], [0.21, 4.513, 11.925], [-4.072, 4.266, 11.923], [-7.966, 10.082, 12.136], [-10.151, 8.457, 12.215], [-6.065, 8.78, 13.668], [1.868, 5.185, 13.712], [-3.447, 2.615, 13.852], [-11.497, 6.174, 13.868], [-4.704, 5.657, 13.855], [-0.88, 3.73, 13.894], [-8.711, 7.223, 13.951], [-7.381, 4.522, 13.931], [-2.125, 6.924, 14.054], [1.326, 2.705, 15.001], [-1.476, 1.563, 15.158], [-4.124, 7.9, 15.238], [-6.66, 6.637, 15.198], [-0.084, 6.072, 15.262], [-5.453, 3.441, 15.318], [-8.104, 9.6, 15.294], [-9.504, 5.181, 15.33], [-2.714, 4.737, 15.36], [1.904, 4.971, 16.572], [-0.673, 3.714, 16.622], [-11.485, 6.268, 16.641], [-4.738, 5.652, 16.725], [-7.414, 4.416, 16.72], [-8.751, 7.435, 16.69], [-3.418, 2.515, 16.724], [-6.114, 8.741, 16.747], [-2.102, 6.928, 16.774], [-5.416, 3.448, 18.192], [-6.739, 6.564, 18.135], [-1.421, 1.521, 18.097], [-2.731, 4.662, 18.182], [-4.092, 7.88, 18.161], [-9.45, 5.322, 18.179], [1.275, 2.771, 18.042], [-0.072, 5.906, 18.112], [-8.127, 9.744, 18.132], [-2.089, 6.884, 19.562], [-7.428, 4.394, 19.589], [1.907, 4.993, 19.532], [-3.416, 2.454, 19.561], [-4.731, 5.637, 19.582], [-6.115, 8.796, 19.572], [-11.446, 6.269, 19.539], [-0.718, 3.698, 19.53], [-8.745, 7.529, 19.546], [-5.421, 3.416, 21.013], [-6.752, 6.586, 20.985], [-1.41, 1.518, 20.987], [-2.716, 4.647, 21.002], [-4.106, 7.852, 21.003], [-9.436, 5.345, 21.022], [1.279, 2.77, 20.968], [-0.088, 5.929, 20.957], [-8.116, 9.753, 20.984], [-2.108, 6.874, 22.403], [-7.427, 4.384, 22.422], [1.906, 4.987, 22.414], [-3.414, 2.454, 22.413], [-4.727, 5.61, 22.405], [-6.13, 8.82, 22.42], [-11.43, 6.272, 22.433], [-0.71, 3.697, 22.407], [-8.74, 7.546, 22.439]]}}], "notes_on_the_results": {"notes": ["the search could add or remove atoms at the chemical potentials given, as if from a reservoir, and the interface energy includes what that gained; had the two crystals been their only source, with pure elements left over, the same cells would give 1.53 J/m², or less if those elements reacted in turn", "the calculated gap is 0.2 to 0.4 eV narrower than the measured one"]}, "run_times": ["structure search with the learned potential PET-MAD, 5 runs (95 to 204 atoms): 457 to 1,239 s each on 16 vCPUs (AMD EPYC, Intel Xeon).", "r²SCAN relaxation in our DFT code (146 atoms): 249 s on 16 vCPUs (AMD EPYC).", "r²SCAN single point in our DFT code (146 atoms): 1,359 s on 16 vCPUs (AMD EPYC).", "r²SCAN relaxation in our DFT code (194 atoms): 164 s on 60 vCPUs (AMD EPYC).", "r²SCAN single point in our DFT code (194 atoms): 160 s on 60 vCPUs (AMD EPYC)."]}